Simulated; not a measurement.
{"material": "Hf0.5Zr0.5O2 with C on 1.56% of the anion sites and compensating vacancies on 1.56% of the O sites, stress-free", "wanted": "its permittivity, stiffness and piezoelectric constants", "series": ["Fluorite oxides with 1 C on anion sites and 1 anion vacancy, in a cell of 32 formula units, stress-free: the host changes", "Hf0.5Zr0.5O2 with n C on anion sites and n anion vacancies, in a cell of 32 formula units, stress-free: the number n changes"], "method": "Plane-wave PAW DFT in our DFT code, at 0 K, in a neutral periodic cell of 32 formula units, Hf16Zr16CO62, with a smooth cutoff centred at 570 eV (510 in HSE06). Structures were searched with the learned potential PET-MAD, and relaxed on the forces of r²SCAN+rVV10. The cations are in one fixed quasi-random arrangement. Vacancies and guest anions are on the lowest sites that a search of each stress-free phase found. The search for the tetragonal phase leans against forms in which Hf and Zr lose their eighth bond, so such a form can lie lower. The cell's edges are relaxed and its angles held, but for the monoclinic one. Values in r²SCAN, PBEsol, LDA and HSE06 are each relaxed again in that functional, on its own lattice. Gaps are between the last filled and the first empty level on four k-points that include Γ, after a search for lower electronic states. Optical permittivities and Born charges are by perturbation theory, on k-points that our DFT code refines. The ions' harmonic response, the stiffness and the Berry phases are by finite differences on the k-point (¼, ¼, ¼), and in HSE06 on those four points.", "definitions": "Permittivities are relative and at fixed strain, stiffnesses are at fixed field, and piezoelectric constants are the proper ones. All are those of one domain, with no part from moving walls, hopping defects or a change of phase. Axes 1, 2 and 3 are x, y and z, which lie along or near each cell's a, b and c. In the polar phase a is the long axis, and c points along the polarisation as counted from the fluorite structure. The tetragonal phase has a cell like the fluorite's, and its fourfold axis is that of its largest shift, which is usually a. d33f is along c, with the plane across it clamped. A mean is a third of the trace. The effective polar frequency is that at which one vibration with all the Born charges' strength would give the ions' part of the permittivity. The shifts are means along axis 3, for a field or a strain along it, and linearity is tested only there. Coordinations are Hoppe's effective ones.", "known_errors": ["Mean errors of r²SCAN+rVV10 against measurements at room temperature, with marks that were set beforehand: monoclinic and polar fluorites' static permittivity, 17% on 4 values (mark 25%); bulk yttria-stabilised zirconia's static permittivity, 21% on 4 values (mark 20%) and 44% on 1 change with doping, which misses; doped tetragonal and cubic films' static permittivity, 41% on 6 values (mark 25%), which misses; yttria-stabilised zirconia's optical permittivity, 9% on 1 value (mark 10%).", "For HfO2 and its alloys alone, the sizes were off by these amounts: static permittivity −31 to +145% (8 values).", "For ZrO2 and its alloys alone, the sizes were off by these amounts: static permittivity −11 to +27% (6 values); optical permittivity +9% (1 value).", "Laboratories differ by up to about half on these permittivities. Stiffnesses, piezoelectric constants, strained films and uncompensated vacancies weren't checked against measurements.", "Against denser k-meshes, in one or two doped cells, the semilocal permittivities, stiffnesses and e33 moved by 0.2% at most, and the shears' e by under 2%, but the one k-point splits tetragonal HfO2's two equal principal values by up to 6%.", "In 16 polar cells VASP, along our DFT code's patterns of shifts, differed on average by 2.9% in the ions' part of ε33, 3.7% in e33 and 0.6% in C33.", "In 3 doped hafnias, the standard deviation between two or three quasi-random arrangements was 0 to 2% in the monoclinic phase's mean static permittivity, 1 to 5% in the polar one's, 18 to 39% in the tetragonal one's and 7 to 43% in e33.", "In 5 doped zirconias, the standard deviation between two or three quasi-random arrangements was 0 to 1% in the monoclinic phase's mean static permittivity, 1 to 10% in the polar one's, 2 to 7% in the tetragonal one's and 3 to 32% in e33."], "doubts": ["Some of these results are doubtful; see the notes after them."], "phases": {"polar orthorhombic (Pca2₁)": {"mean_static_permittivity": {"r²SCAN+rVV10": 24.6, "r²SCAN": 25.4, "PBEsol": 26.1, "LDA": 24.8, "HSE06": 24.3}, "static_permittivity_11_22_33": {"r²SCAN+rVV10": [20.1, 26.7, 27.1], "r²SCAN": [20.6, 27.7, 27.9], "PBEsol": [21.4, 28.8, 28.1], "LDA": [20.3, 27.2, 26.8], "HSE06": [19.8, 26.4, 26.8]}, "mean_optical_permittivity": {"r²SCAN+rVV10": 5.03, "r²SCAN": 5.01, "PBEsol": 5.48, "LDA": 5.49, "HSE06": 4.67}, "e33_C_per_m2": {"r²SCAN+rVV10": -1.11, "r²SCAN": -0.99, "PBEsol": -1.06, "LDA": -1.21, "HSE06": -0.96}, "e31_C_per_m2": {"r²SCAN+rVV10": -1.34, "r²SCAN": -1.62, "PBEsol": -1.25, "LDA": -0.88, "HSE06": -1.62}, "e32_C_per_m2": {"r²SCAN+rVV10": -1.37, "r²SCAN": -1.38, "PBEsol": -1.3, "LDA": -1.24, "HSE06": -1.31}, "e15_C_per_m2": {"r²SCAN+rVV10": -0.16, "r²SCAN": -0.22, "PBEsol": -0.15, "LDA": -0.07, "HSE06": -0.22}, "e24_C_per_m2": {"r²SCAN+rVV10": 0.79, "r²SCAN": 0.78, "PBEsol": 0.86, "LDA": 0.92, "HSE06": 0.69}, "d33_pm_per_V": {"r²SCAN+rVV10": -1.4, "r²SCAN": -0.8, "PBEsol": -1.4, "LDA": -2.0, "HSE06": -0.8}, "d31_pm_per_V": {"r²SCAN+rVV10": -2.3, "r²SCAN": -3.5, "PBEsol": -2.2, "LDA": -0.7, "HSE06": -3.7}, "d32_pm_per_V": {"r²SCAN+rVV10": -2.0, "r²SCAN": -1.9, "PBEsol": -2.0, "LDA": -2.0, "HSE06": -1.7}, "d15_pm_per_V": {"r²SCAN+rVV10": -1.9, "r²SCAN": -2.8, "PBEsol": -2.0, "LDA": -0.8, "HSE06": -2.9}, "d24_pm_per_V": {"r²SCAN+rVV10": 9.4, "r²SCAN": 9.4, "PBEsol": 11.0, "LDA": 11.1, "HSE06": 8.1}, "d33f_pm_per_V": {"r²SCAN+rVV10": -2.72, "r²SCAN": -2.41, "PBEsol": -2.69, "LDA": -2.95, "HSE06": -2.29}, "C11_C22_C33_GPa": {"r²SCAN+rVV10": [376, 414, 411], "r²SCAN": [355, 411, 411], "PBEsol": [362, 397, 395], "LDA": [397, 418, 412], "HSE06": [354, 421, 420]}, "C23_C13_C12_GPa": {"r²SCAN+rVV10": [139, 118, 149], "r²SCAN": [136, 109, 139], "PBEsol": [136, 118, 146], "LDA": [146, 135, 165], "HSE06": [137, 107, 138]}, "C44_C55_C66_GPa": {"r²SCAN+rVV10": [85, 83, 116], "r²SCAN": [83, 77, 111], "PBEsol": [78, 77, 110], "LDA": [82, 85, 118], "HSE06": [86, 76, 112]}, "Hill_bulk_and_shear_moduli_GPa": {"r²SCAN+rVV10": [223, 107], "r²SCAN": [215, 104], "PBEsol": [217, 101], "LDA": [235, 107], "HSE06": [217, 106]}, "gap_eV": {"r²SCAN+rVV10": 2.89, "r²SCAN": 2.94, "PBEsol": 2.55, "LDA": 2.51, "HSE06": 3.75}, "lattice_constants_A": {"r²SCAN+rVV10": [5.229, 5.059, 5.085], "r²SCAN": [5.246, 5.069, 5.099], "PBEsol": [5.221, 5.053, 5.078], "LDA": [5.174, 5.016, 5.037], "HSE06": [5.236, 5.064, 5.091]}, "what_explains_them_in_r²SCAN+rVV10": {"volume_per_cation_site_A3": 33.63, "density_g_per_cm3": 8.208, "by_element": {"Hf": {"coordination": 6.6, "bond_A": 2.13, "bader_charge_e": 2.72, "mean_born_charge_e": 5.25, "shift_against_O_pm_per_MV_per_cm": 0.87, "shift_against_O_pm_per_percent_of_strain": -0.92}, "Zr": {"coordination": 6.7, "bond_A": 2.15, "bader_charge_e": 2.66, "mean_born_charge_e": 5.28, "shift_against_O_pm_per_MV_per_cm": 0.89, "shift_against_O_pm_per_percent_of_strain": -0.79}, "O": {"coordination": 3.4, "bond_A": 2.138, "bader_charge_e": -1.36, "mean_born_charge_e": -2.66}, "C": {"coordination": 3.9, "bond_A": 2.192, "bader_charge_e": -1.98, "mean_born_charge_e": -3.48, "shift_against_O_pm_per_MV_per_cm": -0.34, "shift_against_O_pm_per_percent_of_strain": 0.67}}, "largest_shear_stress_that_the_held_shape_leaves_GPa": 0.8, "anions'_mean_polar_shift_A": 0.252, "vacancies'_and_guest_anions'_sites": [{"what": "C", "bonded_sites": ["Hf", "Zr", "Zr"], "nearest_vacancy_A": 2.7}, {"what": "anion vacancy", "bonded_sites": ["Hf", "Zr", "Zr"]}], "effective_polar_frequency_per_cm": 298, "ions'_part_of_the_permittivity_33": {"linear": 22.1, "between fields of ±1 MV/cm": 22.1}, "with_the_ions_clamped": {"e33_C_per_m2": 0.6, "C33_GPa": 448}, "ions'_part_of_e33_C_per_m2": {"linear": -1.71, "between strains of ±0.5%": -1.71}}}, "tetragonal (P4₂/nmc)": {"mean_static_permittivity": {"r²SCAN+rVV10": 53.3, "r²SCAN": 64.5, "PBEsol": 52.4, "LDA": 45.9, "HSE06": 59.8}, "static_permittivity's_principal_values": {"r²SCAN+rVV10": [19.5, 54.0, 86.5], "r²SCAN": [19.3, 52.6, 121.6], "PBEsol": [21.0, 55.8, 80.5], "LDA": [20.4, 56.1, 61.3], "HSE06": [19.5, 50.9, 108.9]}, "mean_optical_permittivity": {"r²SCAN+rVV10": 5.05, "r²SCAN": 5.02, "PBEsol": 5.51, "LDA": 5.56, "HSE06": 4.7}, "gap_eV": {"r²SCAN+rVV10": 3.21, "r²SCAN": 3.22, "PBEsol": 2.85, "LDA": 2.67, "HSE06": 4.09}, "lattice_constants_A": {"r²SCAN+rVV10": [5.17, 5.08, 5.081], "r²SCAN": [5.193, 5.093, 5.093], "PBEsol": [5.156, 5.073, 5.073], "LDA": [5.09, 5.027, 5.027], "HSE06": [5.176, 5.084, 5.084]}, "share_of_Hf_and_Zr_with_eight_bonds_of_those_that_vacancies_allow": {"r²SCAN+rVV10": 0.86, "r²SCAN": 0.71, "PBEsol": 0.82, "LDA": 1.0, "HSE06": 0.75}, "no_value": {"r²SCAN+rVV10": "It's unstable against some strain, so nothing that rests on its stiffness is given."}, "what_explains_them_in_r²SCAN+rVV10": {"volume_per_cation_site_A3": 33.35, "density_g_per_cm3": 8.276, "by_element": {"Hf": {"coordination": 6.5, "bond_A": 2.134, "bader_charge_e": 2.73, "mean_born_charge_e": 5.29, "shift_against_O_pm_per_MV_per_cm": 3.34}, "Zr": {"coordination": 6.7, "bond_A": 2.159, "bader_charge_e": 2.67, "mean_born_charge_e": 5.34, "shift_against_O_pm_per_MV_per_cm": 2.49}, "O": {"coordination": 3.3, "bond_A": 2.146, "bader_charge_e": -1.36, "mean_born_charge_e": -2.69}, "C": {"coordination": 4.0, "bond_A": 2.159, "bader_charge_e": -1.94, "mean_born_charge_e": -3.45, "shift_against_O_pm_per_MV_per_cm": -0.25}}, "largest_shear_stress_that_the_held_shape_leaves_GPa": 1.2, "anions'_mean_tetragonal_shift_along_a_b_c_A": [0.25, 0.01, 0.01], "vacancies'_and_guest_anions'_sites": [{"what": "C", "bonded_sites": ["Hf", "Zr", "Zr", "Zr"], "nearest_vacancy_A": 2.6}, {"what": "anion vacancy", "bonded_sites": ["Hf", "Zr", "Zr", "Zr"]}], "effective_polar_frequency_per_cm": 191, "ions'_part_of_the_permittivity_33": {"linear": 73.0, "between fields of ±1 MV/cm": 71.3}}}, "monoclinic (P2₁/c)": {"mean_static_permittivity": {"r²SCAN+rVV10": 18.4, "r²SCAN": 18.8, "PBEsol": 19.4, "LDA": 18.4, "HSE06": 18.1}, "static_permittivity's_principal_values": {"r²SCAN+rVV10": [15.6, 19.3, 20.4], "r²SCAN": [16.0, 19.7, 20.8], "PBEsol": [16.4, 20.2, 21.5], "LDA": [15.6, 19.2, 20.5], "HSE06": [15.7, 18.8, 19.8]}, "mean_optical_permittivity": {"r²SCAN+rVV10": 4.84, "r²SCAN": 4.81, "PBEsol": 5.26, "LDA": 5.27, "HSE06": 4.49}, "Hill_bulk_and_shear_moduli_GPa": {"r²SCAN+rVV10": [200, 97]}, "gap_eV": {"r²SCAN+rVV10": 2.88, "r²SCAN": 2.9, "PBEsol": 2.54, "LDA": 2.5, "HSE06": 3.69}, "lattice_constants_A": {"r²SCAN+rVV10": [5.3, 5.124, 5.201], "r²SCAN": [5.326, 5.143, 5.202], "PBEsol": [5.299, 5.123, 5.191], "LDA": [5.249, 5.08, 5.156], "HSE06": [5.321, 5.146, 5.189]}, "what_explains_them_in_r²SCAN+rVV10": {"angles_deg": [90.0, 90.0, 99.4], "volume_per_cation_site_A3": 34.83, "density_g_per_cm3": 7.924, "by_element": {"Hf": {"coordination": 6.6, "bond_A": 2.127, "bader_charge_e": 2.7, "mean_born_charge_e": 5.14, "shift_against_O_pm_per_MV_per_cm": 0.52}, "Zr": {"coordination": 6.6, "bond_A": 2.142, "bader_charge_e": 2.66, "mean_born_charge_e": 5.21, "shift_against_O_pm_per_MV_per_cm": 0.53}, "O": {"coordination": 3.4, "bond_A": 2.135, "bader_charge_e": -1.35, "mean_born_charge_e": -2.62}, "C": {"coordination": 3.9, "bond_A": 2.147, "bader_charge_e": -1.96, "mean_born_charge_e": -3.42, "shift_against_O_pm_per_MV_per_cm": 0.06}}, "largest_shear_stress_that_the_held_shape_leaves_GPa": 0.4, "vacancies'_and_guest_anions'_sites": [{"what": "C", "bonded_sites": ["Hf", "Hf", "Zr", "Zr"], "nearest_vacancy_A": 2.5}, {"what": "anion vacancy", "bonded_sites": ["Hf", "Hf", "Zr"]}], "effective_polar_frequency_per_cm": 350, "ions'_part_of_the_permittivity_33": {"linear": 14.4, "between fields of ±1 MV/cm": 14.4}}}}, "changes": {"from": "Hf0.5Zr0.5O2, stress-free", "the polar phase's mean static permittivity": {"r²SCAN+rVV10": 1.7, "r²SCAN": 1.8, "PBEsol": 1.9, "LDA": 2.1, "HSE06": 1.6, "methods_agree_on_the_sign": "yes"}, "the polar phase's e33, in C/m²": {"r²SCAN+rVV10": 0.41, "r²SCAN": 0.38, "PBEsol": 0.38, "LDA": 0.4, "HSE06": 0.39, "methods_agree_on_the_sign": "yes"}, "the polar phase's d33 with its plane clamped, in pm/V": {"r²SCAN+rVV10": 1.16, "r²SCAN": 1.07, "PBEsol": 1.13, "LDA": 1.21, "HSE06": 1.03, "methods_agree_on_the_sign": "yes"}, "the tetragonal phase's mean static permittivity": {"r²SCAN+rVV10": -6.9, "r²SCAN": -12.8, "PBEsol": -11.0, "LDA": -0.3, "HSE06": -3.1, "methods_agree_on_the_sign": "too close to tell"}, "the monoclinic phase's mean static permittivity": {"r²SCAN+rVV10": -0.1, "r²SCAN": 0.0, "PBEsol": 0.0, "LDA": -0.1, "HSE06": 0.0, "methods_agree_on_the_sign": "too close to tell"}}, "r²SCAN+rVV10_structure_of_the_polar_phase": {"cell_A": [[10.459, 0.0, 0.0], [0.0, 10.117, 0.0], [0.0, 0.0, 10.17]], "fractional_positions": {"Hf": "0.9790 0.9902 0.9998; 0.9833 0.9908 0.5011; 0.0112 0.7564 0.2497; 0.9864 0.4874 0.5034; 0.0163 0.2577 0.7509; 0.7364 0.7519 0.4983; 0.7211 0.2490 0.4974; 0.5170 0.7586 0.7484; 0.5133 0.7548 0.2454; 0.4822 0.4951 0.9973; 0.4851 0.4910 0.5029; 0.5177 0.2612 0.7608; 0.2502 0.9836 0.2420; 0.2331 0.7581 0.9964; 0.2385 0.7616 0.4972; 0.2351 0.2580 0.0013", "Zr": "0.0153 0.7588 0.7474; 0.9856 0.4915 0.0005; 0.0165 0.2557 0.2532; 0.7621 0.9988 0.7485; 0.7543 0.9925 0.2574; 0.7354 0.7577 0.9992; 0.7667 0.4901 0.7492; 0.7707 0.4907 0.2544; 0.7380 0.2589 0.0043; 0.4853 0.9942 0.0016; 0.5077 0.9972 0.4996; 0.5198 0.2747 0.2449; 0.2688 0.9923 0.7458; 0.2654 0.4925 0.7488; 0.2638 0.4933 0.2497; 0.2385 0.2560 0.5035", "O": "0.8631 0.8608 0.8728; 0.8860 0.8556 0.6225; 0.8640 0.8542 0.3751; 0.8833 0.8515 0.1225; 0.9343 0.5922 0.8210; 0.8210 0.5870 0.5687; 0.9385 0.5873 0.3231; 0.8176 0.5887 0.0701; 0.8674 0.3571 0.8764; 0.8893 0.3576 0.6296; 0.8663 0.3497 0.3797; 0.8879 0.3549 0.1279; 0.9320 0.0943 0.8268; 0.8252 0.0944 0.5752; 0.9268 0.0921 0.3262; 0.8173 0.0911 0.0800; 0.6131 0.8948 0.8727; 0.6398 0.8872 0.6226; 0.6114 0.8684 0.3781; 0.6303 0.8941 0.1250; 0.6848 0.6603 0.8194; 0.5715 0.6526 0.5747; 0.6858 0.6558 0.3158; 0.5659 0.6603 0.0691; 0.6172 0.3983 0.8775; 0.6325 0.3883 0.6252; 0.6210 0.4004 0.3761; 0.6346 0.3980 0.1268; 0.6850 0.1610 0.8345; 0.5830 0.1432 0.6122; 0.5660 0.1665 0.0662; 0.3648 0.8577 0.8731; 0.3869 0.8500 0.6218; 0.3665 0.8837 0.3699; 0.3783 0.8552 0.1230; 0.4336 0.5922 0.8205; 0.3182 0.5897 0.5673; 0.4324 0.5931 0.3250; 0.3172 0.5942 0.0702; 0.3652 0.3583 0.8754; 0.3880 0.3545 0.6264; 0.3699 0.3530 0.3730; 0.3798 0.3630 0.1197; 0.4287 0.0954 0.8303; 0.3327 0.0923 0.5654; 0.3257 0.0995 0.0924; 0.1140 0.8942 0.8733; 0.1375 0.8939 0.6201; 0.1104 0.8923 0.3719; 0.1285 0.8911 0.1208; 0.1839 0.6590 0.8217; 0.0728 0.6580 0.5687; 0.1880 0.6667 0.3168; 0.0683 0.6579 0.0726; 0.1167 0.3913 0.8753; 0.1356 0.3922 0.6252; 0.1184 0.3925 0.3755; 0.1349 0.3908 0.1248; 0.1851 0.1580 0.8237; 0.0742 0.1542 0.5757; 0.1916 0.1543 0.3251; 0.0724 0.1524 0.0756", "C": "0.6191 0.1267 0.3513"}}, "notes_on_the_results": {"doubts": ["In r²SCAN and HSE06 the tetragonal cell has distorted with the cell's own period, and only 71 to 75% of the Hf and Zr that could have eight bonds keep them. That can halve its permittivity. The other methods are in a less distorted form.", "In r²SCAN+rVV10 the tetragonal cell would deform if it were wholly free, so its permittivity is only that of a held cell. The other methods weren't tested for that."]}, "run_times": ["one phase's search with PET-MAD, and its r²SCAN+rVV10 relaxations in our DFT code, 6 runs (95 atoms): 769 to 4,123 s each on 8 vCPUs (AMD EPYC, Intel Xeon).", "r²SCAN+rVV10 relaxations and responses to fields and strains, for 3 phases, in our DFT code (95 atoms): 4,793 s on 16 vCPUs (Intel Xeon).", "the phases relaxed again in r²SCAN, in our DFT code, with steps from PET-MAD (95 atoms): 257 s on 8 vCPUs (AMD EPYC).", "r²SCAN relaxations and responses to fields and strains, for 3 phases, in our DFT code (95 atoms): 2,878 s on 16 vCPUs (Intel Xeon).", "the phases relaxed again in PBEsol, in our DFT code, with steps from PET-MAD (95 atoms): 119 s on 8 vCPUs (Intel Xeon).", "PBEsol relaxations and responses to fields and strains, for 3 phases, in our DFT code (95 atoms): 1,505 s on 16 vCPUs (Intel Xeon).", "the phases relaxed again in LDA, in our DFT code, with steps from PET-MAD (95 atoms): 270 s on 8 vCPUs (AMD EPYC).", "LDA relaxations and responses to fields and strains, for 3 phases, in our DFT code (95 atoms): 1,471 s on 16 vCPUs (AMD EPYC).", "HSE06 relaxations and responses to fields and strains, for 3 phases, in our DFT code (95 atoms): 493 s on one H100."]}